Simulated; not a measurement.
{"formula": "CuCrTiS4", "space_group": "P2/m", "property": "magnetic ground state among collinear orders", "method": {"name": "r²SCAN", "program": "dft", "known_error": "On metals of V to Ni other than oxides and halides in our tests, it told rightly whether a magnet has a net moment or is an antiferromagnet in 82 of 96, made strong magnets' net moments 14% too large on average, and gave moments to 13 of 22 that have no magnetic order. Its competing phases and elements may have used any of our builds. Put on one zero, their energies agreed within 0.13 meV per atom in nine of ten, but about one magnetic run in fifty ended in another state."}, "notes": ["The moments are spins alone, and a site's is that within a sphere whose radius is about 0.4 of its atom's shortest bond.", "Plain r²SCAN's moments in the antiferromagnetic metals that we tested were about right where the measured ones are large, but 1 to 2 μB too high where those are about 2 μB or less. Plain r²SCAN also gives moments, small or large, to many metals that have no magnetic order."], "caution": "Some of these results are doubtful; see the notes after them.", "structure": {"cell": {"a": 5.94, "b": 3.458, "c": 11.481, "beta": 89.92}, "sites": [["Cu", "1a", 0, 0, 0], ["Cu", "1h", 0.5, 0.5, 0.5], ["Cr", "2m", 0.0102, 0, 0.744], ["Ti", "2n", 0.4769, 0.5, 0.7554], ["S", "2m", 0.3274, 0, 0.878], ["S", "2m", 0.3344, 0, 0.3665], ["S", "2n", 0.1602, 0.5, 0.1369], ["S", "2n", 0.1691, 0.5, 0.6249]], "relaxed_in": "r²SCAN", "starting_structure": "a calculated one from the Materials Project"}, "values": {"magnetic_order": "antiferromagnetic", "kind_of_order_is_decided_in_this_method": true, "net_moment_μB_per_formula_unit": 0.0, "site_moments_μB": {"Cr": [2.67, -2.67]}, "list_of_orders": [{"order": "the ground state's order (spins opposed in none of the Cr–Cr pairs at 3.46 Å, all at 5.61 Å, none at 5.88 Å and all at 5.94 Å)", "energy_meV_per_magnetic_atom": -5.4}, {"order": "spins opposed in none of the Cr–Cr pairs at 3.46 Å, all at 5.61 Å, all at 5.88 Å and all at 5.94 Å", "energy_meV_per_magnetic_atom": -5.0}, {"order": "spins opposed in none of the Cr–Cr pairs at 3.46 Å, none at 5.61 Å, none at 5.88 Å and all at 5.94 Å", "energy_meV_per_magnetic_atom": -3.3}, {"order": "spins opposed in none of the Cr–Cr pairs at 3.46 Å, none at 5.61 Å, all at 5.88 Å and all at 5.94 Å", "energy_meV_per_magnetic_atom": -3.1}, {"order": "parallel spins", "energy_meV_per_magnetic_atom": 0}, {"order": "spins opposed in all of the Cr–Cr pairs at 3.46 Å, none at 5.61 Å, all at 5.88 Å and none at 5.94 Å", "energy_meV_per_magnetic_atom": 3.8}]}, "ground_state": {"method": "r²SCAN", "program": "dft", "energy_above_hull_meV_per_atom": 81}, "notes_on_the_results": {"notes": ["By their coarse meshes of k-points, the list's energies can be several meV off.", "The crystal lies 81 meV per atom above another structure of this formula, one from the Materials Project in space group Imma.", "Spins are parallel out to 3.46 Å, and opposed in all of the Cr–Cr pairs at 5.61 Å and in none at 5.88 Å. The spins form (101) layers 2.7 Å apart, two up and two down.", "This is the lowest state found from 18 collinear starts. The list's distances and energies, per Cr, are from rougher runs with fewer k-points, on the structure relaxed from parallel spins. With the full k-points, and relaxed only where that promised a gain, this state lies 5.3 meV per Cr below parallel spins. Relaxing this order promised next to no gain, so its structure is the one to which the parallel start relaxed. The list leaves out further states, from −3.0 up.", "The ground state's bands, in r²SCAN, touch or overlap only slightly, and that functional can close a real gap."]}}